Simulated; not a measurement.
{"material": "PtTe₂ on Mo₀.₅W₀.₅Se₂", "family": "stacked monolayers of transition-metal dichalcogenides", "design": {"first": "Mo0.5W0.5Se2", "second": "PtTe2"}, "what": "The band offsets of one monolayer on another. The barrier for an electron is the second sheet's conduction edge less the first's, and for a hole the first's valence edge less the second's. Where a sheet's two faces are of different elements, the one named last faces the other sheet. A polar sheet's free structure may be given either way up. No sheet's stability was tested. Structures are Cartesian, in Å.", "method": "Each free sheet is relaxed in r²SCAN+rVV10 within its structure type, after a rough relaxation in PBEsol. Its band edges against the vacuum are HSE06's, with r²SCAN's shift by spin–orbit coupling. A slightly strained common cell, relaxed in r²SCAN+rVV10, adds the dipole that joining makes. It stands for a twisted or incommensurate stack, on which the spacing and binding depend. The sheets' mixing of states and screening of each other are left out, as are excitons, and an alloy is one ordered cell. All is in VASP, without spin polarisation.", "check_against_measurements": {"summary": "Five measured barriers for electrons, all between dichalcogenides of Mo, W or Pt, were missed by 0.07 eV on average, and the difference between two that share a sheet by 0.13 eV, against 0.29 for predicting no change. Three are differences of excitons' energies that neglect their binding, so are probably too small (Baranowski 2017, Catanzaro 2023, Zhao 2024), one is converted from a valence offset (Li 2021, with Goryca 2019's gaps), and the only one from tunnelling spectra was missed by 0.26 eV (Zhang 2025). No polar sheet, no sheet of Zr, Hf or Pd, and no gap or binding energy was checked.", "properties": {"barrier for electrons": {"bar": "missed, with only five measured junctions and four independent changes, where it asks for six of each (their error in a change was 0.13 eV, against 0.29 for predicting none)", "least_change_taken_as_resolved": "0.3 eV"}}, "failed": {"barrier for holes": "an error in a change of 1.12 eV, against a bar of 0.35 and 1.07 for predicting no change, mostly through three doubtful measurements among nine"}}, "caution": "Some of these results are doubtful; see the notes after them.", "first": {"name": "Mo0.5W0.5Se2", "formula": "MoWSe4", "structure_type": "trigonal prisms, with the metals ordered in a 2×2 cell", "edges_against_the_facing_vacuum_eV": {"r2SCAN": {"valence": -5.431, "conduction": -3.841}, "HSE06": {"valence": -5.625, "conduction": -3.689}, "HSE06_with_spin_orbit_shift": {"valence": -5.459, "conduction": -3.7}}, "edges_in_this_cell's_zone": ["K", "K"], "gap_eV": 1.759, "least_direct_gap_eV": 1.759, "vacuum_rise_from_far_to_facing_side_eV": -0.0, "before_relaxing": {"symbols": ["Se", "Mo", "Se", "Se", "Mo", "Se", "Se", "W", "Se", "Se", "W", "Se"], "cell": [[6.7072, 0.0, 0.0], [-3.3536, 5.808606, 0.0], [0.0, 0.0, 17.349461]], "positions": [[-0.0, 1.936202, 7.0], [0.0, 0.0, 8.674731], [-0.0, 1.936202, 10.349461], [-1.6768, 4.840505, 7.0], [-1.6768, 2.904303, 8.674731], [-1.6768, 4.840505, 10.349461], [3.3536, 1.936202, 7.0], [3.3536, 0.0, 8.674731], [3.3536, 1.936202, 10.349461], [1.6768, 4.840505, 7.0], [1.6768, 2.904303, 8.674731], [1.6768, 4.840505, 10.349461]]}, "relaxed": {"symbols": ["Se", "Mo", "Se", "Se", "Mo", "Se", "Se", "W", "Se", "Se", "W", "Se"], "cell": [[6.614551, 0.000337, 0.0], [-3.306984, 5.727864, 0.0], [0.0, 0.0, 17.327171]], "positions": [[0.001063, 1.909902, 7.0], [0.004813, 0.002779, 8.663585], [0.001063, 1.909902, 10.327171], [-1.652429, 4.773834, 7.0], [-1.648679, 2.866711, 8.663585], [-1.652429, 4.773834, 10.327171], [3.306635, 1.909087, 7.002465], [-0.004978, 5.72499, 8.663585], [3.306635, 1.909087, 10.324706], [1.653143, 4.773019, 7.002465], [1.648514, 2.861058, 8.663585], [1.653143, 4.773019, 10.324706]]}}, "second": {"name": "PtTe2", "formula": "PtTe2", "structure_type": "octahedra, like CdI₂", "edges_against_the_facing_vacuum_eV": {"r2SCAN": {"valence": -4.886, "conduction": -4.085}, "HSE06": {"valence": -4.987, "conduction": -3.945}, "HSE06_with_spin_orbit_shift": {"valence": -4.587, "conduction": -3.94}}, "edges_in_this_cell's_zone": ["Γ", "0.79 Å⁻¹ from Γ"], "gap_eV": 0.646, "least_direct_gap_eV": 1.376, "vacuum_rise_from_far_to_facing_side_eV": 0.0, "before_relaxing": {"symbols": ["Te", "Pt", "Te"], "cell": [[3.9182, 0.0, 0.0], [-1.9591, 3.393261, 0.0], [0.0, 0.0, 17.092035]], "positions": [[0.0, 2.262174, 7.0], [0.0, 0.0, 8.546017], [1.9591, 1.131087, 10.092035]]}, "relaxed": {"symbols": ["Te", "Pt", "Te"], "cell": [[3.96068, 0.0, 0.0], [-1.98034, 3.43005, 0.0], [0.0, 0.0, 16.809308]], "positions": [[-0.0, 2.2867, 7.0], [-0.0, 0.0, 8.404654], [1.98034, 1.14335, 9.809308]]}}, "alignment": "type I, with both carriers lowest in PtTe₂", "barriers_from_first_into_second_eV": {"electron": -0.224, "hole": -0.889}, "stack": {"principal_strains": [[-0.0067, -0.0067], [0.0069, 0.0068]], "spacing_A": 3.651, "rigid_binding_meV_per_A2": 15.85, "rise_of_second_sheet_by_the_dipole_eV": 0.017, "before_relaxing": {"symbols": ["Se", "Mo", "Se", "Se", "Mo", "Se", "Se", "W", "Se", "Se", "W", "Se", "Se", "Mo", "Se", "Se", "Mo", "Se", "Se", "W", "Se", "Se", "W", "Se", "Se", "Mo", "Se", "Se", "Mo", "Se", "Se", "W", "Se", "Se", "W", "Se", "Se", "Mo", "Se", "Se", "Mo", "Se", "Se", "W", "Se", "Se", "W", "Se", "Se", "Mo", "Se", "Se", "Mo", "Se", "Se", "W", "Se", "Se", "W", "Se", "Se", "Mo", "Se", "Se", "Mo", "Se", "Se", "W", "Se", "Se", "W", "Se", "Se", "Mo", "Se", "Se", "Mo", "Se", "Se", "W", "Se", "Se", "W", "Se", "Te", "Pt", "Te", "Te", "Pt", "Te", "Te", "Pt", "Te", "Te", "Pt", "Te", "Te", "Pt", "Te", "Te", "Pt", "Te", "Te", "Pt", "Te", "Te", "Pt", "Te", "Te", "Pt", "Te", "Te", "Pt", "Te", "Te", "Pt", "Te", "Te", "Pt", "Te", "Te", "Pt", "Te", "Te", "Pt", "Te", "Te", "Pt", "Te", "Te", "Pt", "Te", "Te", "Pt", "Te", "Te", "Pt", "Te", "Te", "Pt", "Te"], "cell": [[17.382066, 0.0, 0.0], [-8.690477, 15.054016, 0.0], [0.0, 0.0, 23.565479]], "positions": [[-1.241515, 11.46868, 7.0], [-2.484483, 12.898226, 8.663585], [-1.241515, 11.46868, 10.327171], [1.862386, 10.393393, 7.0], [0.619418, 11.822939, 8.663585], [1.862386, 10.393393, 10.327171], [-3.724107, 9.319952, 7.002465], [1.243872, 8.608006, 8.663585], [-3.724107, 9.319952, 10.324706], [-0.620207, 8.244665, 7.002465], [-1.860029, 9.683293, 8.663585], [-0.620207, 8.244665, 10.324706], [4.966286, 9.318106, 7.0], [3.723319, 10.747653, 8.663585], [4.966286, 9.318106, 10.327171], [8.070187, 8.242819, 7.0], [6.827219, 9.672366, 8.663585], [8.070187, 8.242819, 10.327171], [2.483694, 7.169378, 7.002465], [7.451674, 6.457432, 8.663585], [2.483694, 7.169378, 10.324706], [5.587595, 6.094092, 7.002465], [4.347773, 7.532719, 8.663585], [5.587595, 6.094092, 10.324706], [11.174088, 7.167532, 7.0], [9.93112, 8.597079, 8.663585], [11.174088, 7.167532, 10.327171], [-3.104078, 6.092245, 7.0], [13.035021, 7.521792, 8.663585], [-3.104078, 6.092245, 10.327171], [8.691496, 5.018805, 7.002465], [13.659475, 4.306858, 8.663585], [8.691496, 5.018805, 10.324706], [11.795396, 3.943518, 7.002465], [10.555574, 5.382145, 8.663585], [11.795396, 3.943518, 10.324706], [-0.000177, 5.016959, 7.0], [-1.243145, 6.446505, 8.663585], [-0.000177, 5.016959, 10.327171], [3.103724, 3.941672, 7.0], [1.860756, 5.371218, 8.663585], [3.103724, 3.941672, 10.327171], [14.899297, 2.868231, 7.002465], [2.48521, 2.156285, 8.663585], [14.899297, 2.868231, 10.324706], [0.621131, 1.792944, 7.002465], [-0.618691, 3.231571, 8.663585], [0.621131, 1.792944, 10.324706], [6.207624, 2.866385, 7.0], [4.964657, 4.295931, 8.663585], [6.207624, 2.866385, 10.327171], [9.311525, 1.791098, 7.0], [8.068557, 3.220644, 8.663585], [9.311525, 1.791098, 10.327171], [3.725032, 0.717657, 7.002465], [8.693011, 0.005711, 8.663585], [3.725032, 0.717657, 10.324706], [-1.861545, 14.696387, 7.002465], [5.589111, 1.080998, 8.663585], [-1.861545, 14.696387, 10.324706], [12.415426, 0.715811, 7.0], [11.172458, 2.145358, 8.663585], [12.415426, 0.715811, 10.327171], [6.828849, 14.69454, 7.0], [14.276359, 1.070071, 8.663585], [6.828849, 14.69454, 10.327171], [1.242356, 13.6211, 7.002465], [6.210336, 12.909153, 8.663585], [1.242356, 13.6211, 10.324706], [4.346257, 12.545813, 7.002465], [3.106435, 13.98444, 8.663585], [4.346257, 12.545813, 10.324706], [-7.449317, 13.619254, 7.0], [8.689782, 15.0488, 8.663585], [-7.449317, 13.619254, 10.327171], [-4.345416, 12.543967, 7.0], [-5.588383, 13.973513, 8.663585], [-4.345416, 12.543967, 10.327171], [7.450158, 11.470526, 7.002465], [-4.963929, 10.75858, 8.663585], [7.450158, 11.470526, 10.324706], [10.554058, 10.395239, 7.002465], [9.314236, 11.833866, 8.663585], [10.554058, 10.395239, 10.324706], [13.117858, 0.698211, 16.565479], [14.490195, 2.54695, 15.160825], [12.20309, 2.811055, 13.756171], [10.373555, 7.036744, 16.565479], [11.745892, 8.885483, 15.160825], [9.458788, 9.149589, 13.756171], [9.915986, 3.075161, 16.565479], [11.288323, 4.9239, 15.160825], [9.001218, 5.188005, 13.756171], [0.76794, 14.167594, 16.565479], [10.830754, 0.962317, 15.160825], [8.543649, 1.226422, 13.756171], [7.171683, 9.413694, 16.565479], [8.54402, 11.262433, 15.160825], [6.256916, 11.526539, 13.756171], [6.714114, 5.452111, 16.565479], [8.086451, 7.30085, 15.160825], [5.799347, 7.564955, 13.756171], [6.256545, 1.490528, 16.565479], [7.628882, 3.339267, 15.160825], [5.341778, 3.603372, 13.756171], [3.969811, 11.790644, 16.565479], [5.342148, 13.639383, 15.160825], [3.055044, 13.903489, 13.756171], [3.512242, 7.829061, 16.565479], [4.884579, 9.6778, 15.160825], [2.597475, 9.941905, 13.756171], [3.054673, 3.867478, 16.565479], [4.42701, 5.716217, 15.160825], [2.139906, 5.980322, 13.756171], [-6.093373, 14.959911, 16.565479], [3.969441, 1.754633, 15.160825], [1.682337, 2.018739, 13.756171], [0.310371, 10.206011, 16.565479], [1.682707, 12.05475, 15.160825], [-0.604397, 12.318855, 13.756171], [-0.147199, 6.244428, 16.565479], [1.225138, 8.093166, 15.160825], [-1.061966, 8.357272, 13.756171], [-0.604768, 2.282844, 16.565479], [0.767569, 4.131583, 15.160825], [-1.519535, 4.395689, 13.756171], [7.629252, 13.375277, 16.565479], [0.31, 0.17, 15.160825], [15.404962, 0.434106, 13.756171], [-2.891501, 12.582961, 16.565479], [-1.519165, 14.4317, 15.160825], [-3.806269, 14.695805, 13.756171], [-3.34907, 8.621378, 16.565479], [-1.976734, 10.470116, 15.160825], [-4.263838, 10.734222, 13.756171], [13.575427, 4.659794, 16.565479], [-2.434303, 6.508533, 15.160825], [12.660659, 6.772639, 13.756171], [10.831124, 10.998327, 16.565479], [-5.178605, 12.847066, 15.160825], [9.916357, 13.111172, 13.756171]]}, "relaxed": {"symbols": ["Se", "Mo", "Se", "Se", "Mo", "Se", "Se", "W", "Se", "Se", "W", "Se", "Se", "Mo", "Se", "Se", "Mo", "Se", "Se", "W", "Se", "Se", "W", "Se", "Se", "Mo", "Se", "Se", "Mo", "Se", "Se", "W", "Se", "Se", "W", "Se", "Se", "Mo", "Se", "Se", "Mo", "Se", "Se", "W", "Se", "Se", "W", "Se", "Se", "Mo", "Se", "Se", "Mo", "Se", "Se", "W", "Se", "Se", "W", "Se", "Se", "Mo", "Se", "Se", "Mo", "Se", "Se", "W", "Se", "Se", "W", "Se", "Se", "Mo", "Se", "Se", "Mo", "Se", "Se", "W", "Se", "Se", "W", "Se", "Te", "Pt", "Te", "Te", "Pt", "Te", "Te", "Pt", "Te", "Te", "Pt", "Te", "Te", "Pt", "Te", "Te", "Pt", "Te", "Te", "Pt", "Te", "Te", "Pt", "Te", "Te", "Pt", "Te", "Te", "Pt", "Te", "Te", "Pt", "Te", "Te", "Pt", "Te", "Te", "Pt", "Te", "Te", "Pt", "Te", "Te", "Pt", "Te", "Te", "Pt", "Te", "Te", "Pt", "Te", "Te", "Pt", "Te", "Te", "Pt", "Te"], "cell": [[17.382066, 0.0, 0.0], [-8.690477, 15.054016, 0.0], [0.0, 0.0, 23.784924]], "positions": [[-1.242042, 11.469891, 7.001711], [-2.485124, 12.898392, 8.676557], [-1.245172, 11.464091, 10.34501], [1.863036, 10.395233, 7.000906], [0.617189, 11.824448, 8.672982], [1.85689, 10.398051, 10.342221], [-3.724913, 9.318322, 7.005821], [1.245407, 8.609929, 8.670048], [-3.722776, 9.315106, 10.348295], [-0.620553, 8.24327, 7.002569], [-1.860892, 9.681465, 8.671758], [-0.616518, 8.242289, 10.333139], [4.96701, 9.319049, 7.004034], [3.723, 10.747974, 8.67569], [4.965675, 9.320897, 10.355119], [8.069882, 8.243839, 7.00336], [6.82724, 9.672113, 8.677192], [8.06793, 8.241136, 10.352192], [2.484692, 7.16885, 7.005354], [7.448853, 6.457364, 8.673014], [2.484244, 7.174397, 10.344671], [5.586033, 6.092741, 7.00592], [4.349205, 7.533746, 8.677351], [5.586443, 6.087891, 10.347843], [11.174017, 7.16957, 7.002935], [9.930138, 8.59806, 8.676835], [11.169495, 7.169861, 10.351724], [-3.10428, 6.092307, 7.003597], [13.034271, 7.520558, 8.677167], [-3.101213, 6.092548, 10.353419], [8.690829, 5.018477, 7.002702], [13.659929, 4.30731, 8.677541], [8.687725, 5.015529, 10.33023], [11.795942, 3.943686, 7.005236], [10.55475, 5.385084, 8.671867], [11.792457, 3.949458, 10.343997], [0.000816, 5.017584, 7.003567], [-1.242437, 6.444801, 8.673342], [0.00402, 5.019212, 10.351168], [3.104061, 3.942599, 7.003813], [1.862571, 5.371919, 8.676277], [3.103673, 3.94223, 10.355598], [14.89873, 2.86714, 7.006782], [2.484136, 2.157679, 8.676213], [14.897731, 2.86484, 10.350759], [0.620865, 1.79328, 7.004537], [-0.619704, 3.232545, 8.676068], [0.614924, 1.79074, 10.342375], [6.207191, 2.865983, 7.001819], [4.964312, 4.293692, 8.676044], [6.213426, 2.863367, 10.346288], [9.31325, 1.791095, 7.001214], [8.069234, 3.218634, 8.668498], [9.318071, 1.796841, 10.343323], [3.72455, 0.717793, 7.00606], [8.69417, 0.006643, 8.677167], [3.721417, 0.71969, 10.348529], [-1.861578, 14.695992, 7.007158], [5.589011, 1.08031, 8.677065], [-1.859988, 14.695632, 10.351437], [12.415496, 0.715801, 7.003559], [11.174921, 2.146483, 8.674052], [12.416251, 0.716155, 10.353973], [6.827731, 14.694947, 7.000839], [14.275436, 1.068847, 8.675582], [6.829712, 14.68906, 10.340981], [1.241754, 13.620902, 7.006379], [6.210082, 12.906976, 8.67352], [1.240515, 13.62048, 10.35071], [4.345304, 12.544939, 7.00633], [3.105647, 13.984117, 8.677356], [4.345998, 12.543768, 10.349278], [-7.448594, 13.619779, 7.0], [8.688329, 15.049097, 8.668569], [-7.44895, 13.625174, 10.336425], [-4.344831, 12.54471, 7.003871], [-5.587342, 13.975117, 8.67342], [-4.346074, 12.54593, 10.352582], [7.450335, 11.469273, 7.005075], [-4.962324, 10.758363, 8.677044], [7.456269, 11.470412, 10.344041], [10.554794, 10.393898, 7.00616], [9.316445, 11.833745, 8.672933], [10.556712, 10.396955, 10.349608], [13.117019, 0.698575, 16.782124], [14.489907, 2.547994, 15.39159], [12.205237, 2.807446, 13.996982], [10.373282, 7.036778, 16.781716], [11.746061, 8.884948, 15.387574], [9.458643, 9.147388, 13.994759], [9.916132, 3.075503, 16.781668], [11.289353, 4.924495, 15.389778], [9.005675, 5.190958, 14.006218], [0.768318, 14.166819, 16.782446], [10.830949, 0.962104, 15.387721], [8.537474, 1.220585, 13.999275], [7.172198, 9.413054, 16.784573], [8.543701, 11.261968, 15.389206], [6.251938, 11.525552, 13.996941], [6.713514, 5.451708, 16.782115], [8.085965, 7.301046, 15.389667], [5.799237, 7.569048, 13.993925], [6.257633, 1.490499, 16.783508], [7.628094, 3.339815, 15.387759], [5.336907, 3.607864, 13.997335], [3.970333, 11.79126, 16.782541], [5.341597, 13.639944, 15.388144], [3.055569, 13.904031, 13.993338], [3.511688, 7.829812, 16.783018], [4.885577, 9.677724, 15.392107], [2.605211, 9.938654, 14.000264], [3.054951, 3.867298, 16.781342], [4.42687, 5.715929, 15.388851], [2.137603, 5.974505, 13.996962], [-6.093266, 14.960749, 16.782775], [3.970184, 1.753966, 15.389705], [1.689724, 2.020053, 13.998211], [0.310318, 10.205852, 16.781499], [1.682612, 12.055145, 15.387305], [-0.602156, 12.323643, 13.998622], [-0.146353, 6.243873, 16.782408], [1.225898, 8.092847, 15.387444], [-1.067594, 8.358147, 14.005744], [-0.605111, 2.281956, 16.782923], [0.768379, 4.130311, 15.389518], [-1.521686, 4.394931, 13.99372], [7.629873, 13.375012, 16.781642], [0.310883, 0.170132, 15.387791], [15.402941, 0.442215, 14.001696], [-2.892369, 12.582737, 16.78453], [-1.519324, 14.431877, 15.391694], [-3.803873, 14.694107, 13.994161], [-3.349135, 8.62131, 16.782017], [-1.977686, 10.469671, 15.389172], [-4.26628, 10.737366, 13.994725], [13.575506, 4.660531, 16.784924], [-2.434455, 6.508117, 15.390626], [12.663895, 6.772039, 13.994508], [10.831175, 10.997865, 16.781674], [-5.178677, 12.846387, 15.390348], [-7.465382, 13.104897, 14.004459]]}}, "notes_on_the_results": {"warnings": ["One barrier is too near zero for this method to settle the type of alignment."]}, "run_times": ["r²SCAN+rVV10 relaxation of a free sheet in VASP, on 5×5 k-points (12 atoms): 2,702 s on 16 vCPUs (Intel Xeon).", "r²SCAN and HSE06 bands of a free sheet in VASP, on 6×6 k-points (12 atoms): 463 s on 60 vCPUs (Intel Xeon).", "r²SCAN bands of a free sheet with spin–orbit coupling in VASP, on 6×6 k-points (12 atoms): 241 s on 60 vCPUs (Intel Xeon).", "r²SCAN+rVV10 relaxation of a free sheet in VASP, on 8×8 k-points (3 atoms): 242 s on 16 vCPUs (AMD EPYC).", "r²SCAN and HSE06 bands of a free sheet in VASP, on 12×12 k-points (3 atoms): 158 s on 16 vCPUs (Intel Xeon).", "r²SCAN bands of a free sheet with spin–orbit coupling in VASP, on 24×24 k-points (3 atoms): 163 s on 16 vCPUs (Intel Xeon).", "r²SCAN+rVV10 search for the stack's spacing in VASP, on 2×2 k-points (141 atoms): 8,620 s on 60 vCPUs (AMD EPYC).", "r²SCAN+rVV10 relaxation of the stack in VASP, on 2×2 k-points (141 atoms): 6,504 s on 60 vCPUs (AMD EPYC).", "r²SCAN+rVV10 energy and dipole of the stack in VASP, on 2×2 k-points (141 atoms): 3,241 s on 60 vCPUs (AMD EPYC).", "r²SCAN+rVV10 energy and dipole of the stack's lower sheet in VASP, on 2×2 k-points (84 atoms): 1,402 s on 60 vCPUs (Intel Xeon).", "r²SCAN+rVV10 energy and dipole of the stack's upper sheet in VASP, on 2×2 k-points (57 atoms): 1,275 s on 60 vCPUs (AMD EPYC)."]}